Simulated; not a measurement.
{"formula": "Cs4TeClF", "space_group": "P2_1/m", "property": "relaxed structure and formation energy", "method": {"name": "r²SCAN+rVV10", "program": "dft"}, "notes": ["A learned potential took the relaxation's first steps, and DFT finished it. No distortion of lower symmetry was looked for, except any that an order of spins or orbitals brings, so the crystal may be unstable against one.", "The values with spin–orbit coupling rest on a further run, with no atom moved. All the others leave it out.", "The hull is built from a list of measured and predicted phases of these elements, in the same method. Most of those were relaxed by a learned potential and then loosely by DFT, which in a few left the potential's cell as it was.", "A label such as Cs1 counts that element's sites, in the structure's order.", "The formation energy is relative to bcc Cs, trigonal Te, Cl₂ molecules and F₂ molecules.", "Our list of phases has no other structure of this formula, so none was compared.", "The gap in r²SCAN+rVV10 is typically 20 to 30% too narrow, by our tests.", "With spin–orbit coupling a gap in r²SCAN+rVV10 is usually too narrow, so it needn't be nearer the real one than the gap without."], "structure": {"cell": {"a": 6.667, "b": 7.996, "c": 10.726, "beta": 100.77}, "sites": [["Cs", "2e", 0.1627, 0.25, 0.0584], ["Cs", "2e", 0.7755, 0.25, 0.6103], ["Cs", "4f", 0.3207, 0.5097, 0.731], ["Te", "2e", 0.2126, 0.25, 0.4117], ["Cl", "2e", 0.6433, 0.25, 0.9712], ["F", "2e", 0.1051, 0.25, 0.8028]], "relaxed_in": "r²SCAN+rVV10", "before_relaxation": {"source": "a calculated one from the Alexandria database", "space_group": "P2_1/m", "cell": {"a": 6.836, "b": 8.378, "c": 11.012, "beta": 101.4}, "sites": [["Cs", "2e", 0.1523, 0.25, 0.0565], ["Cs", "2e", 0.7811, 0.25, 0.6045], ["Cs", "4f", 0.3143, 0.5054, 0.7322], ["Te", "2e", 0.2158, 0.25, 0.4105], ["Cl", "2e", 0.6391, 0.25, 0.9891], ["F", "2e", 0.1037, 0.25, 0.8015]]}}, "values": {"formation_energy_eV_per_atom": -1.987, "energy_above_hull_meV_per_atom": 90, "cohesive_energy_eV_per_atom": 3.1, "band_gap_eV": 2.51, "gap_is_direct": true, "least_direct_gap_eV": 2.51, "density_g_per_cm3": 4.22, "volume_Å3_per_atom": 40.13, "magnetic_order": "none", "formation_energy_with_spin_orbit_eV_per_atom": -1.986, "band_gap_with_spin_orbit_eV": 2.38, "least_direct_gap_with_spin_orbit_eV": 2.38, "dimensions_of_bonding": 3, "is_polar": false, "nearest_neighbours_Å": {"Cs–F": 2.7, "Cs–Cl": 3.41, "Cs–Te": 3.74}, "neighbours": {"Cs1": "1 F at 2.70 Å, 4 Cl (1 at 3.41, 1 at 3.50 and 2 at 4.23 Å), 1 Te at 3.74 Å and 2 Cs at 4.21 Å", "Cs2": "1 F at 2.72 Å, 4 Te (1 at 3.92, 1 at 3.95 and 2 at 4.01 Å), 6 Cs (4 at 4.08 and 2 at 4.18 Å) and 1 Cl at 4.13 Å", "Cs3": "1 F at 2.72 Å, 2 Cl at 3.67 and 3.70 Å, 6 Cs at 3.84 to 4.21 Å and 3 Te (1 at 3.95, 1 at 4.08 and 1 at 4.18 Å)", "Te": "11 Cs at 3.74 to 4.18 Å", "Cl": "9 Cs at 3.41 to 4.23 Å", "F": "4 Cs (1 at 2.70 and 3 at 2.72 Å)"}, "lowest_mixture_of_other_formulas": [{"formula": "Cs3TeF", "space_group": "Pm-3m", "share_of_atoms": 0.714, "formation_energy_eV_per_atom": -1.971, "structure_is_from": "OQMD"}, {"formula": "CsCl", "space_group": "Pm-3m", "share_of_atoms": 0.286, "formation_energy_eV_per_atom": -2.341, "structure_is_from": "the Materials Project"}], "energy_above_that_mixture_meV_per_atom": 90}, "notes_on_the_results": {"notes": ["No moments survive from a start with parallel spins.", "The band gap is direct, at Γ."], "on_the_method": {"known_error": "On compounds with a large volume per atom in our tests, it missed measured formation enthalpies by 0.06 eV per atom and volumes by 1.7% on average. Its competing phases and elements may have used any of our builds. Put on one zero, their energies agreed within 0.13 meV per atom in nine of ten, but about one magnetic run in fifty ended in another state."}}, "run_times": {"relaxation_and_ground_state": ["The learned potential PET-MAD, first guess at the structure, which DFT may not use (14 atoms): 8 s on 4 vCPUs (AMD EPYC).", "r²SCAN+rVV10 single point (14 atoms, 24 k-points, spin-polarised): 10 s on 16 vCPUs (Intel Xeon).", "r²SCAN+rVV10 single point (14 atoms, 12 k-points): 8 s on 4 vCPUs (Intel Xeon).", "r²SCAN+rVV10 relaxation, 2 runs (14 atoms): 14 s (80 k-points, 2 steps) and 15 s (24 k-points, 7 steps) on 16 vCPUs (Intel Xeon).", "r²SCAN+rVV10 single point with band energies (14 atoms, 24 k-points, bands at 68 k-points): 16 s on 16 vCPUs (Intel Xeon).", "r²SCAN+rVV10 single point with band energies (14 atoms, 24 k-points, bands at 5 k-points): 16 s on 4 vCPUs (Intel Xeon).", "r²SCAN+rVV10+SOC single point with band energies, 2 runs (14 atoms, 12 k-points): 20 s (bands at 10 k-points) and 22 s (with a search for the band edges over many further k-points) on 16 vCPUs (Intel Xeon).", "Together these used 28 vCPU-minutes."]}}